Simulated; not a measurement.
{"formula": "La5Pt2", "space_group": "C2/c", "property": "magnetic moments under pressure", "method": {"name": "r²SCAN, from cells of slightly less and more volume with the shape and atoms relaxed, at 0 K", "program": "dft", "known_error": "In our tests of r²SCAN on three strongly magnetic metals, the net moment's fall with pressure was within 12% of the measured one in two of them, but three times too small in YFe₂, and in 29 crystals whose d ln m/d ln V was 1 or more, another meta-GGA found no magnetic order in half, and typically differed by a factor of two in the rest."}, "notes": ["The values leave out spin–orbit coupling."], "caution": "Some of these results are doubtful; see the notes after them.", "values": {"log_moment_slope_with_log_volume": 16.6, "hydrostatic_bulk_modulus_GPa": 36.6}, "structure": {"cell": {"a": 17.659, "b": 6.857, "c": 7.366, "beta": 96.7}, "sites": [["La", "4e", 0, 0.0719, 0.25], ["La", "8f", 0.0934, 0.3966, 0.9239], ["La", "8f", 0.2172, 0.0665, 0.3234], ["Pt", "8f", 0.1099, 0.1952, 0.5807]], "relaxed_in": "r²SCAN", "starting_structure": "a calculated one from the Open Quantum Materials Database"}, "ground_state": {"method": "r²SCAN", "program": "dft", "energy_above_hull_meV_per_atom": 16, "magnetic_order": "ferromagnetic", "kind_of_order_is_decided_in_this_method": false}, "notes_on_the_results": {"notes": ["With 2% less and more volume (steps of 0.02 in ln V), and the shape and atoms relaxed, in the same magnetic order, the pressure changes by +0.79 and −0.68 GPa, which is a bulk modulus of 36.6 GPa. Each 1% of volume changes a by 0.52%, b by 0.15% and c by 0.34%, and the angles too.", "The integral of the spin density's size, which is 0.12 μB per atom, changes by −28.59% when squeezed and by +37.88% when stretched, so d ln m/d ln V is 16.62. The net moment changes by −0.216 and +0.197 μB per formula unit.", "Its elastic constants didn't settle whether the structure is mechanically stable, and these results are for it with its symmetry kept.", "The remaining notes are on the crystal's structure and ground state.", "The magnetic order is undecided, since a rougher run with opposed spins, which are slight within the atomic spheres, ended near or below parallel spins and wasn't followed up. DFT often gives a metal weak moments that the real one lacks, so this one's may not be real."]}, "run_times": {"this_property": ["r²SCAN relaxation in a fixed cell, 9 runs (14 atoms, 216 k-points, spin-polarised): from 3.3 min (3 steps) to 8.8 min (5 steps) on 16 vCPUs, summing to 53 min."]}}